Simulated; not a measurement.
{"formula": "Sn(BF4)F", "space_group": "Cc", "property": "effective masses", "method": {"name": "r²SCAN+rVV10 without spin–orbit coupling or phonons, as the bare bands' conductivity masses, averaged over each edge's carriers at 300 K", "program": "The DFT code and BoltzTraP2 26.3.1", "known_error": "In our tests against HSE06 with spin–orbit coupling, r²SCAN's mean masses were 8% off for the electrons of 12 semiconductors and 13% off for the holes of nine, which were mostly too light."}, "notes": ["A carrier's mass is the harmonic mean over directions.", "The distance to the next band is the least at one k-point, among the states within 0.1 eV of the edge.", "Spin–orbit coupling on its heavy atoms can change the masses markedly.", "Coordinates of k are in the reciprocal axes of the conventional cell.", "The remaining notes are on the crystal's structure and ground state.", "The gap of a halide in r²SCAN+rVV10 is typically 25 to 35% too narrow, by our tests."], "caution": "The crystal's structure or ground state is in some doubt; see the notes after the results.", "values": {"electron_mass_mₑ": 1.5, "electron_masses_by_direction_mₑ": {"along b": 0.99, "at 5° from c": 1.2, "at 5° from the normal to the bc plane": 13}, "electron_density_of_states_mass_mₑ": 4.5, "effective_density_of_conduction_states_at_300_K_per_cm3": 2.4e+20, "conduction_bottom_at": "zone-boundary point k = (0.5, 0.5, −0.5)", "distance_to_the_next_conduction_band_eV": 0.0, "hole_mass_mₑ": 1.9, "hole_masses_by_direction_mₑ": {"along b": 1.3, "at 5° from c": 1.8, "at 5° from the normal to the bc plane": 3.6}, "hole_density_of_states_mass_mₑ": 1.9, "effective_density_of_valence_states_at_300_K_per_cm3": 6.5e+19, "valence_top_at": "Γ", "distance_to_the_next_valence_band_eV": 1.16}, "structure": {"cell": {"a": 11.044, "b": 6.628, "c": 5.572, "beta": 106.32}, "sites": [["Sn", "4a", 0, 0.217, 0], ["B", "4a", 0.2606, 0.309, -0.1227], ["F", "4a", 0.0541, 0.0404, 0.3234], ["F", "4a", 0.1512, 0.6354, 0.197], ["F", "4a", 0.2256, 0.2219, 0.0826], ["F", "4a", 0.3329, 0.5163, 0.4746], ["F", "4a", 0.3344, 0.1762, -0.2096]], "relaxed_in": "r²SCAN+rVV10", "starting_structure": "a calculated one from the Alexandria database"}, "ground_state": {"method": "r²SCAN+rVV10", "program": "dft", "energy_above_hull_meV_per_atom": 0, "magnetic_order": "none"}, "notes_on_the_results": {"notes": ["The remaining notes are on the crystal's structure and ground state.", "The crystal's relaxation moved far from the starting structure.", "The crystal's strongest bonds, judged by their lengths, formed chains before its relaxation, and now form a three-dimensional network."]}, "run_times": {"this_property": ["r²SCAN+rVV10 single point with band energies, 5 runs (14 atoms, 48 k-points): from 9 s (bands at 84 k-points) to 22 s (bands at 320 k-points) on 16 vCPUs (AMD EPYC), summing to 82 s.", "BoltzTraP2, band interpolation and Boltzmann transport (14 atoms, 3 bands, 608 irreducible k-points): 9 s on 4 vCPUs (AMD EPYC).", "Together these used 22 vCPU-minutes."]}}